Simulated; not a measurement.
{"formula": "Ca4Mg3H14", "space_group": "P-62m", "property": "elastic stiffness", "method": {"name": "r²SCAN, from the stresses under strains of about 1% with the atoms relaxed, at 0 K", "program": "dft", "known_error": "In our tests of r²SCAN on semiconductors and insulators without moments, the bulk modulus was typically 6% from the measured one (167 crystals), and the shear modulus 4%, mostly too high (57)."}, "notes": ["The constants are the independent ones, in Voigt's notation, with x along a and y in the plane of a and b.", "The first three moduli are a polycrystal's, as Hill's means of Reuss's and Voigt's bounds, and they give the sound speeds and the Debye temperature. The hydrostatic bulk modulus is a single crystal's, in the limit of zero pressure. The minimum conductivity is Cahill's estimate of what vibrations alone would carry in the same solid fully disordered, at high temperature, and isn't the crystal's.", "An elastically stable crystal can still have unstable vibrations.", "The remaining notes are on the crystal's structure and ground state.", "The gap in r²SCAN is typically 20 to 30% too narrow, by our tests."], "structure": {"cell": {"a": 6.208, "c": 6.859}, "sites": [["Ca", "2c", "1/3", "2/3", 0], ["Ca", "2e", 0, 0, 0.2334], ["Mg", "3g", 0.4419, 0, 0.5], ["H", "2d", "1/3", "2/3", 0.5], ["H", "3f", 0.7372, 0, 0], ["H", "3g", 0.7691, 0, 0.5], ["H", "6i", 0.3883, 0, 0.2247]], "relaxed_in": "r²SCAN", "starting_structure": "a calculated one from the Materials Project"}, "values": {"bulk_modulus_GPa": 50.1, "shear_modulus_GPa": 35.0, "young_modulus_GPa": 85.1, "poisson_ratio": 0.22, "elastically_stable": true, "elastic_constants_GPa": {"C11": 93.2, "C12": 24.5, "C13": 32.1, "C33": 86.6, "C44": 40.5}, "density_g_per_cm3": 1.79, "hydrostatic_bulk_modulus_GPa": 50.1, "bulk_modulus_bounds_GPa": [50.1, 50.1], "shear_modulus_bounds_GPa": [34.6, 35.4], "universal_anisotropy_index": 0.11, "bulk_over_shear_modulus": 1.43, "young_moduli_along_x_y_z_GPa": [79.3, 79.3, 69.1], "linear_compressibilities_along_x_y_z_per_TPa": [6.7, 6.7, 6.58], "longitudinal_sound_speed_km_per_s": 7.34, "transverse_sound_speed_km_per_s": 4.42, "mean_sound_speed_km_per_s": 4.88, "debye_temperature_K": 656, "minimum_lattice_thermal_conductivity_W_per_m_K": 1.8}, "ground_state": {"method": "r²SCAN", "program": "dft", "energy_above_hull_meV_per_atom": 1, "magnetic_order": "none"}, "run_times": {"this_property": ["r²SCAN relaxation in a fixed cell for the elastic constants, 2 runs (21 atoms, 5×5×5 k-mesh, 4 steps): 11 to 13 s each on 16 vCPUs.", "r²SCAN relaxation in a fixed cell for the elastic constants, 2 runs (21 atoms, 5×5×5 k-mesh): 25 s (3 steps) and 44 s (4 steps) on 4 vCPUs (Intel Xeon).", "r²SCAN relaxation in a fixed cell for the elastic constants (21 atoms, 5×5×5 k-mesh, 4 steps): 3 s on one H100 GPU.", "Together these used 11 vCPU-minutes and 3 s of an H100."]}}